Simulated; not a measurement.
{"series": "Oxygen vacancies in amorphous In–Sc oxide (In:Sc = 5:1)", "what_changes": "the site, named by the metals about the O that was taken out", "about": "These values are gathered from the members' own records, and the series may have further members that aren't given here. A pair of members is compared in the methods that have both. The methods disagree on it if two put it in opposite orders, each by more than any stated margin, and it's otherwise too close to tell if one is within that margin. Signs are counted likewise. A percentage is null where the mean size is within the margin. Agreement between methods doesn't show that they're right.", "quantities": [{"quantity": "the level (+2/0) from the conduction edge, in eV", "methods_and_checks": ["Plane-wave PAW DFT, in periodic amorphous cells of 52 to 72 metal atoms that a learned potential quenched and r²SCAN relaxed. r²SCAN found the structures, and the hybrids are single points there. DD-PBE0 has 1/ε∞ of exact exchange, and HISS is a double range-separated hybrid. \"HSE06, relaxed\" is no single point, but has each structure converged again in HSE06. At each charge DFT relaxed starting structures about the site, and for a full shell that stayed there a learned potential proposed more. The lowest form at the site was taken, which needn't be the lowest in the cell. Where hops were searched, it then settled, step by step, into any lower minimum that it reaches with its electrons kept, either over less than 0.2 eV or, if that minimum is no hop away, by a way no higher than its lowest hop. Values are for the settled form unless they say otherwise. A vacancy lies at that O site of the perfect film which is left over when all O are matched to those by the least movement, so it can move while trapped electrons stay on some of the same metals. An ionised one often settles at another site, and its main level then includes that move. Annealing, which wasn't done, would let an ionised one find lower sites and the glass close up further about it, and so raise its levels. Where no other start held two electrons, some moved metals or an O by 1 to 3 Å to make room for them, and how fast such a form arises is unknown. A formation energy has the Fermi level at the conduction edge, counts O from ½O₂ and H from ½H₂ at rest, and has Kumagai and Oba's correction for a charge's images. A level (q/q′) is the Fermi level at which those charges tie. Levels are counted from the same method's conduction edge in the perfect cell, with its atoms at rest, so a negative one is in the gap and a positive one in the band. A site that has no such form, as one that traps nothing, has no value. A random sample of defects was repeated, across some tens of amorphous oxides of In or Sn with various other cations. From each method's conduction edge, 136 levels lay on average 0.53 eV higher in r²SCAN than in the RPA with G₀W₀'s edge, and 0.38 higher in HSE06 (20 and 14% of G₀W₀'s gap). DD-PBE0's and HISS's differed from the RPA's by 2 and 4% of it (root mean squares), though their gaps are 19 and 23% wider. None of those was a one-electron level, or that of a hydroxyl's own search. Shallow forms may ionise in a larger cell. Nothing that this method gives for defects in this film has been checked against measurements. Against six measured amorphous oxides with Sn or Mg, HSE06's gaps were on average 31% too narrow, and HISS's and DD-PBE0's 12 and 15% off (root mean squares). What follows is of the same method in oxides of In, Ga and Zn alone. We found no measured thermodynamic level or formation energy of this defect in an amorphous film, so those and their trends with composition are unchecked. In crystalline ZnO, each method makes the vacancy deep, with no stable +1 charge, as is observed. Its filled level's depth there was 32% (1.0 eV) less than its absorption peak's energy in HSE06, which misses our bar of 0.8 eV, and 9 to 11% less in DD-PBE0 and HISS. With no bar set, 53 neutral vacancies' filled levels in amorphous InGaZnO₄ were compared with the mean optical depths of states in two sorts of transistor, which were put down to vacancies only by comparison with DFT. On average HSE06's were 17 and 31% too shallow, DD-PBE0's 36 and 13% too deep, and HISS's within 15%. HSE06's gap of amorphous InGaZnO₄ is 21% under measured ones, and DD-PBE0's and HISS's are 8 to 9% over."], "members": [{"member": "cell 1, site 101 (In4)", "note": "Its defect led to a lower form of the cell.", "r²SCAN": 0.09, "HSE06": -0.07, "DD-PBE0": -0.37, "HISS": -0.39, "HSE06, relaxed": -0.11}, {"member": "cell 1, site 82 (In4)", "r²SCAN": 0.03, "HSE06": -0.12, "DD-PBE0": -0.41, "HISS": -0.38, "HSE06, relaxed": -0.16}, {"member": "cell 2, site 112 (In3Sc)", "note": "Its defect led to a lower form of the cell.", "r²SCAN": 0.23, "HSE06": 0.1, "DD-PBE0": -0.2, "HISS": -0.15, "HSE06, relaxed": 0.07}, {"member": "cell 2, site 81 (In3)", "note": "Its defect led to a lower form of the cell.", "r²SCAN": 0.18, "HSE06": 0.17, "DD-PBE0": -0.14, "HISS": 0.05, "HSE06, relaxed": 0.12}, {"member": "cell 3, site 141 (InSc3)", "note": "It traps nothing in r²SCAN, in the lower form of the cell to which it led."}, {"member": "cell 3, site 87 (In4)", "r²SCAN": 0.58, "HSE06": 0.47, "DD-PBE0": 0.17, "HISS": 0.25, "HSE06, relaxed": 0.43}, {"member": "cell 4, site 125 (In3Sc)", "r²SCAN": 0.88, "HSE06": 0.74, "DD-PBE0": 0.45, "HISS": 0.49, "HSE06, relaxed": 0.68}, {"member": "cell 4, site 95 (In3Sc)", "r²SCAN": 0.93, "HSE06": 0.82, "DD-PBE0": 0.53, "HISS": 0.62}, {"member": "cell 5, site 134 (In2Sc)", "r²SCAN": 1.38, "HSE06": 1.26, "DD-PBE0": 0.96, "HISS": 1.01, "HSE06, relaxed": 1.23}, {"member": "cell 5, site 82 (In2Sc2)", "note": "It traps nothing in r²SCAN."}, {"member": "cell 6, site 109 (In3Sc)", "r²SCAN": 0.3, "HSE06": 0.19, "DD-PBE0": -0.11, "HISS": -0.04, "HSE06, relaxed": 0.16}, {"member": "cell 6, site 117 (In3Sc)", "r²SCAN": 1.2, "HSE06": 1.05, "DD-PBE0": 0.76, "HISS": 0.82, "HSE06, relaxed": 1.03}], "agreement": {"margin": 0.05, "all methods": {"on_each_member's_sign": {"agree": 5, "disagree": 4, "too_close_to_tell": 1}, "on_each_pair's_order": {"agree": 41, "disagree": 1, "too_close_to_tell": 3}}, "HSE06 against r²SCAN": {"on_each_member's_sign": {"agree": 8, "disagree": 1, "too_close_to_tell": 1}, "on_each_pair's_order": {"agree": 41, "disagree": 0, "too_close_to_tell": 4}, "mean_difference": -0.119, "mean_absolute_difference_as_percent_of_the_mean_size": 20.5, "mean_absolute_difference_in_changes_between_members_as_percent_of_their_mean_size": 7.5}, "DD-PBE0 against r²SCAN": {"on_each_member's_sign": {"agree": 5, "disagree": 4, "too_close_to_tell": 1}, "on_each_pair's_order": {"agree": 41, "disagree": 0, "too_close_to_tell": 4}, "mean_difference": -0.416, "mean_absolute_difference_as_percent_of_the_mean_size": 71.7, "mean_absolute_difference_in_changes_between_members_as_percent_of_their_mean_size": 6.8}, "HISS against r²SCAN": {"on_each_member's_sign": {"agree": 5, "disagree": 2, "too_close_to_tell": 3}, "on_each_pair's_order": {"agree": 41, "disagree": 1, "too_close_to_tell": 3}, "mean_difference": -0.352, "mean_absolute_difference_as_percent_of_the_mean_size": 60.7, "mean_absolute_difference_in_changes_between_members_as_percent_of_their_mean_size": 16.5}, "HSE06, relaxed against r²SCAN": {"on_each_member's_sign": {"agree": 7, "disagree": 1, "too_close_to_tell": 1}, "on_each_pair's_order": {"agree": 33, "disagree": 0, "too_close_to_tell": 3}, "mean_difference": -0.158, "mean_absolute_difference_as_percent_of_the_mean_size": 29.2, "mean_absolute_difference_in_changes_between_members_as_percent_of_their_mean_size": 8.0}}}, {"quantity": "the level (+2/0) from the conduction edge once each charge has made the most downhill of its lowest few hops, if any, in eV", "methods_and_checks": ["Plane-wave PAW DFT, in periodic amorphous cells of 52 to 72 metal atoms that a learned potential quenched and r²SCAN relaxed. r²SCAN found the structures, and the hybrids are single points there. DD-PBE0 has 1/ε∞ of exact exchange, and HISS is a double range-separated hybrid. \"HSE06, relaxed\" is no single point, but has each structure converged again in HSE06. At each charge DFT relaxed starting structures about the site, and for a full shell that stayed there a learned potential proposed more. The lowest form at the site was taken, which needn't be the lowest in the cell. Where hops were searched, it then settled, step by step, into any lower minimum that it reaches with its electrons kept, either over less than 0.2 eV or, if that minimum is no hop away, by a way no higher than its lowest hop. Values are for the settled form unless they say otherwise. A vacancy lies at that O site of the perfect film which is left over when all O are matched to those by the least movement, so it can move while trapped electrons stay on some of the same metals. An ionised one often settles at another site, and its main level then includes that move. Annealing, which wasn't done, would let an ionised one find lower sites and the glass close up further about it, and so raise its levels. Where no other start held two electrons, some moved metals or an O by 1 to 3 Å to make room for them, and how fast such a form arises is unknown. A formation energy has the Fermi level at the conduction edge, counts O from ½O₂ and H from ½H₂ at rest, and has Kumagai and Oba's correction for a charge's images. A level (q/q′) is the Fermi level at which those charges tie. Levels are counted from the same method's conduction edge in the perfect cell, with its atoms at rest, so a negative one is in the gap and a positive one in the band. A site that has no such form, as one that traps nothing, has no value. A random sample of defects was repeated, across some tens of amorphous oxides of In or Sn with various other cations. From each method's conduction edge, 136 levels lay on average 0.53 eV higher in r²SCAN than in the RPA with G₀W₀'s edge, and 0.38 higher in HSE06 (20 and 14% of G₀W₀'s gap). DD-PBE0's and HISS's differed from the RPA's by 2 and 4% of it (root mean squares), though their gaps are 19 and 23% wider. None of those was a one-electron level, or that of a hydroxyl's own search. Shallow forms may ionise in a larger cell. Nothing that this method gives for defects in this film has been checked against measurements. Against six measured amorphous oxides with Sn or Mg, HSE06's gaps were on average 31% too narrow, and HISS's and DD-PBE0's 12 and 15% off (root mean squares). What follows is of the same method in oxides of In, Ga and Zn alone. We found no measured thermodynamic level or formation energy of this defect in an amorphous film, so those and their trends with composition are unchecked. In crystalline ZnO, each method makes the vacancy deep, with no stable +1 charge, as is observed. Its filled level's depth there was 32% (1.0 eV) less than its absorption peak's energy in HSE06, which misses our bar of 0.8 eV, and 9 to 11% less in DD-PBE0 and HISS. With no bar set, 53 neutral vacancies' filled levels in amorphous InGaZnO₄ were compared with the mean optical depths of states in two sorts of transistor, which were put down to vacancies only by comparison with DFT. On average HSE06's were 17 and 31% too shallow, DD-PBE0's 36 and 13% too deep, and HISS's within 15%. HSE06's gap of amorphous InGaZnO₄ is 21% under measured ones, and DD-PBE0's and HISS's are 8 to 9% over."], "members": [{"member": "cell 1, site 101 (In4)", "note": "Its defect led to a lower form of the cell.", "r²SCAN": 0.44, "HSE06": 0.3, "DD-PBE0": 0.0, "HISS": 0.01, "HSE06, relaxed": 0.27}, {"member": "cell 1, site 82 (In4)", "r²SCAN": 0.24, "HSE06": 0.09, "DD-PBE0": -0.21, "HISS": -0.21, "HSE06, relaxed": 0.05}, {"member": "cell 2, site 112 (In3Sc)", "note": "Its defect led to a lower form of the cell.", "r²SCAN": 0.66, "HSE06": 0.48, "DD-PBE0": 0.18, "HISS": 0.18, "HSE06, relaxed": 0.45}, {"member": "cell 2, site 81 (In3)", "note": "Its defect led to a lower form of the cell.", "r²SCAN": 0.32, "HSE06": 0.3, "DD-PBE0": 0.0, "HISS": 0.18, "HSE06, relaxed": 0.27}, {"member": "cell 3, site 87 (In4)", "r²SCAN": 0.58, "HSE06": 0.47, "DD-PBE0": 0.17, "HISS": 0.25, "HSE06, relaxed": 0.43}, {"member": "cell 4, site 125 (In3Sc)", "r²SCAN": 1.19, "HSE06": 1.06, "DD-PBE0": 0.76, "HISS": 0.84, "HSE06, relaxed": 1.01}, {"member": "cell 4, site 95 (In3Sc)", "r²SCAN": 1.02, "HSE06": 0.89, "DD-PBE0": 0.6, "HISS": 0.68, "HSE06, relaxed": 0.88}, {"member": "cell 5, site 134 (In2Sc)", "r²SCAN": 0.87, "HSE06": 0.74, "DD-PBE0": 0.45, "HISS": 0.49, "HSE06, relaxed": 0.72}, {"member": "cell 6, site 109 (In3Sc)", "r²SCAN": 0.44, "HSE06": 0.33, "DD-PBE0": 0.03, "HISS": 0.11, "HSE06, relaxed": 0.31}, {"member": "cell 6, site 117 (In3Sc)", "r²SCAN": 1.2, "HSE06": 1.05, "DD-PBE0": 0.76, "HISS": 0.82, "HSE06, relaxed": 1.03}], "agreement": {"margin": 0.05, "all methods": {"on_each_member's_sign": {"agree": 6, "disagree": 1, "too_close_to_tell": 3}, "on_each_pair's_order": {"agree": 39, "disagree": 3, "too_close_to_tell": 3}}, "HSE06 against r²SCAN": {"on_each_member's_sign": {"agree": 10, "disagree": 0}, "on_each_pair's_order": {"agree": 40, "disagree": 0, "too_close_to_tell": 5}, "mean_difference": -0.125, "mean_absolute_difference_as_percent_of_the_mean_size": 18.0, "mean_absolute_difference_in_changes_between_members_as_percent_of_their_mean_size": 10.3}, "DD-PBE0 against r²SCAN": {"on_each_member's_sign": {"agree": 6, "disagree": 1, "too_close_to_tell": 3}, "on_each_pair's_order": {"agree": 40, "disagree": 0, "too_close_to_tell": 5}, "mean_difference": -0.422, "mean_absolute_difference_as_percent_of_the_mean_size": 60.6, "mean_absolute_difference_in_changes_between_members_as_percent_of_their_mean_size": 10.2}, "HISS against r²SCAN": {"on_each_member's_sign": {"agree": 8, "disagree": 1, "too_close_to_tell": 1}, "on_each_pair's_order": {"agree": 39, "disagree": 3, "too_close_to_tell": 3}, "mean_difference": -0.361, "mean_absolute_difference_as_percent_of_the_mean_size": 51.9, "mean_absolute_difference_in_changes_between_members_as_percent_of_their_mean_size": 23.9}, "HSE06, relaxed against r²SCAN": {"on_each_member's_sign": {"agree": 9, "disagree": 0, "too_close_to_tell": 1}, "on_each_pair's_order": {"agree": 40, "disagree": 0, "too_close_to_tell": 5}, "mean_difference": -0.154, "mean_absolute_difference_as_percent_of_the_mean_size": 22.1, "mean_absolute_difference_in_changes_between_members_as_percent_of_their_mean_size": 11.3}}}, {"quantity": "the level (+2/0) from the conduction edge with both charges at the chosen site, before any settling elsewhere, in eV", "methods_and_checks": ["Plane-wave PAW DFT, in periodic amorphous cells of 52 to 72 metal atoms that a learned potential quenched and r²SCAN relaxed. r²SCAN found the structures, and the hybrids are single points there. DD-PBE0 has 1/ε∞ of exact exchange, and HISS is a double range-separated hybrid. \"HSE06, relaxed\" is no single point, but has each structure converged again in HSE06. At each charge DFT relaxed starting structures about the site, and for a full shell that stayed there a learned potential proposed more. The lowest form at the site was taken, which needn't be the lowest in the cell. Where hops were searched, it then settled, step by step, into any lower minimum that it reaches with its electrons kept, either over less than 0.2 eV or, if that minimum is no hop away, by a way no higher than its lowest hop. Values are for the settled form unless they say otherwise. A vacancy lies at that O site of the perfect film which is left over when all O are matched to those by the least movement, so it can move while trapped electrons stay on some of the same metals. An ionised one often settles at another site, and its main level then includes that move. Annealing, which wasn't done, would let an ionised one find lower sites and the glass close up further about it, and so raise its levels. Where no other start held two electrons, some moved metals or an O by 1 to 3 Å to make room for them, and how fast such a form arises is unknown. A formation energy has the Fermi level at the conduction edge, counts O from ½O₂ and H from ½H₂ at rest, and has Kumagai and Oba's correction for a charge's images. A level (q/q′) is the Fermi level at which those charges tie. Levels are counted from the same method's conduction edge in the perfect cell, with its atoms at rest, so a negative one is in the gap and a positive one in the band. A site that has no such form, as one that traps nothing, has no value. A random sample of defects was repeated, across some tens of amorphous oxides of In or Sn with various other cations. From each method's conduction edge, 136 levels lay on average 0.53 eV higher in r²SCAN than in the RPA with G₀W₀'s edge, and 0.38 higher in HSE06 (20 and 14% of G₀W₀'s gap). DD-PBE0's and HISS's differed from the RPA's by 2 and 4% of it (root mean squares), though their gaps are 19 and 23% wider. None of those was a one-electron level, or that of a hydroxyl's own search. Shallow forms may ionise in a larger cell. Nothing that this method gives for defects in this film has been checked against measurements. Against six measured amorphous oxides with Sn or Mg, HSE06's gaps were on average 31% too narrow, and HISS's and DD-PBE0's 12 and 15% off (root mean squares). What follows is of the same method in oxides of In, Ga and Zn alone. We found no measured thermodynamic level or formation energy of this defect in an amorphous film, so those and their trends with composition are unchecked. In crystalline ZnO, each method makes the vacancy deep, with no stable +1 charge, as is observed. Its filled level's depth there was 32% (1.0 eV) less than its absorption peak's energy in HSE06, which misses our bar of 0.8 eV, and 9 to 11% less in DD-PBE0 and HISS. With no bar set, 53 neutral vacancies' filled levels in amorphous InGaZnO₄ were compared with the mean optical depths of states in two sorts of transistor, which were put down to vacancies only by comparison with DFT. On average HSE06's were 17 and 31% too shallow, DD-PBE0's 36 and 13% too deep, and HISS's within 15%. HSE06's gap of amorphous InGaZnO₄ is 21% under measured ones, and DD-PBE0's and HISS's are 8 to 9% over."], "members": [{"member": "cell 1, site 101 (In4)", "note": "Its defect led to a lower form of the cell.", "r²SCAN": -0.18, "HSE06": -0.34, "DD-PBE0": -0.64, "HISS": -0.68, "HSE06, relaxed": -0.38}, {"member": "cell 1, site 82 (In4)", "r²SCAN": 0.03, "HSE06": -0.12, "DD-PBE0": -0.41, "HISS": -0.38, "HSE06, relaxed": -0.16}, {"member": "cell 2, site 112 (In3Sc)", "note": "Its defect led to a lower form of the cell.", "r²SCAN": 0.23, "HSE06": 0.1, "DD-PBE0": -0.2, "HISS": -0.15, "HSE06, relaxed": 0.07}, {"member": "cell 2, site 81 (In3)", "note": "Its defect led to a lower form of the cell.", "r²SCAN": 0.18, "HSE06": 0.17, "DD-PBE0": -0.14, "HISS": 0.05, "HSE06, relaxed": 0.12}, {"member": "cell 3, site 87 (In4)", "r²SCAN": 0.58, "HSE06": 0.47, "DD-PBE0": 0.17, "HISS": 0.25, "HSE06, relaxed": 0.43}, {"member": "cell 4, site 125 (In3Sc)", "r²SCAN": 0.67, "HSE06": 0.49, "DD-PBE0": 0.19, "HISS": 0.2, "HSE06, relaxed": 0.46}, {"member": "cell 4, site 95 (In3Sc)", "r²SCAN": 0.93, "HSE06": 0.82, "DD-PBE0": 0.53, "HISS": 0.62}, {"member": "cell 6, site 109 (In3Sc)", "r²SCAN": 0.3, "HSE06": 0.14, "DD-PBE0": -0.16, "HISS": -0.13, "HSE06, relaxed": 0.11}], "agreement": {"margin": 0.05, "all methods": {"on_each_member's_sign": {"agree": 4, "disagree": 3, "too_close_to_tell": 1}, "on_each_pair's_order": {"agree": 24, "disagree": 1, "too_close_to_tell": 3}}, "HSE06 against r²SCAN": {"on_each_member's_sign": {"agree": 7, "disagree": 0, "too_close_to_tell": 1}, "on_each_pair's_order": {"agree": 24, "disagree": 0, "too_close_to_tell": 4}, "mean_difference": -0.126, "mean_absolute_difference_as_percent_of_the_mean_size": 32.6, "mean_absolute_difference_in_changes_between_members_as_percent_of_their_mean_size": 13.2}, "DD-PBE0 against r²SCAN": {"on_each_member's_sign": {"agree": 4, "disagree": 3, "too_close_to_tell": 1}, "on_each_pair's_order": {"agree": 24, "disagree": 0, "too_close_to_tell": 4}, "mean_difference": -0.425, "mean_absolute_difference_as_percent_of_the_mean_size": 109.7, "mean_absolute_difference_in_changes_between_members_as_percent_of_their_mean_size": 12.9}, "HISS against r²SCAN": {"on_each_member's_sign": {"agree": 4, "disagree": 2, "too_close_to_tell": 2}, "on_each_pair's_order": {"agree": 24, "disagree": 1, "too_close_to_tell": 3}, "mean_difference": -0.37, "mean_absolute_difference_as_percent_of_the_mean_size": 95.5, "mean_absolute_difference_in_changes_between_members_as_percent_of_their_mean_size": 30.4}, "HSE06, relaxed against r²SCAN": {"on_each_member's_sign": {"agree": 6, "disagree": 0, "too_close_to_tell": 1}, "on_each_pair's_order": {"agree": 17, "disagree": 0, "too_close_to_tell": 4}, "mean_difference": -0.166, "mean_absolute_difference_as_percent_of_the_mean_size": 53.5, "mean_absolute_difference_in_changes_between_members_as_percent_of_their_mean_size": 15.4}}}, {"quantity": "the formation energy at charge +2, in eV", "methods_and_checks": ["Plane-wave PAW DFT, in periodic amorphous cells of 52 to 72 metal atoms that a learned potential quenched and r²SCAN relaxed. r²SCAN found the structures, and the hybrids are single points there. DD-PBE0 has 1/ε∞ of exact exchange, and HISS is a double range-separated hybrid. \"HSE06, relaxed\" is no single point, but has each structure converged again in HSE06. At each charge DFT relaxed starting structures about the site, and for a full shell that stayed there a learned potential proposed more. The lowest form at the site was taken, which needn't be the lowest in the cell. Where hops were searched, it then settled, step by step, into any lower minimum that it reaches with its electrons kept, either over less than 0.2 eV or, if that minimum is no hop away, by a way no higher than its lowest hop. Values are for the settled form unless they say otherwise. A vacancy lies at that O site of the perfect film which is left over when all O are matched to those by the least movement, so it can move while trapped electrons stay on some of the same metals. An ionised one often settles at another site, and its main level then includes that move. Annealing, which wasn't done, would let an ionised one find lower sites and the glass close up further about it, and so raise its levels. Where no other start held two electrons, some moved metals or an O by 1 to 3 Å to make room for them, and how fast such a form arises is unknown. A formation energy has the Fermi level at the conduction edge, counts O from ½O₂ and H from ½H₂ at rest, and has Kumagai and Oba's correction for a charge's images. A level (q/q′) is the Fermi level at which those charges tie. Levels are counted from the same method's conduction edge in the perfect cell, with its atoms at rest, so a negative one is in the gap and a positive one in the band. A site that has no such form, as one that traps nothing, has no value. A random sample of defects was repeated, across some tens of amorphous oxides of In or Sn with various other cations. From each method's conduction edge, 136 levels lay on average 0.53 eV higher in r²SCAN than in the RPA with G₀W₀'s edge, and 0.38 higher in HSE06 (20 and 14% of G₀W₀'s gap). DD-PBE0's and HISS's differed from the RPA's by 2 and 4% of it (root mean squares), though their gaps are 19 and 23% wider. None of those was a one-electron level, or that of a hydroxyl's own search. Shallow forms may ionise in a larger cell. Nothing that this method gives for defects in this film has been checked against measurements. Against six measured amorphous oxides with Sn or Mg, HSE06's gaps were on average 31% too narrow, and HISS's and DD-PBE0's 12 and 15% off (root mean squares). What follows is of the same method in oxides of In, Ga and Zn alone. We found no measured thermodynamic level or formation energy of this defect in an amorphous film, so those and their trends with composition are unchecked. In crystalline ZnO, each method makes the vacancy deep, with no stable +1 charge, as is observed. Its filled level's depth there was 32% (1.0 eV) less than its absorption peak's energy in HSE06, which misses our bar of 0.8 eV, and 9 to 11% less in DD-PBE0 and HISS. With no bar set, 53 neutral vacancies' filled levels in amorphous InGaZnO₄ were compared with the mean optical depths of states in two sorts of transistor, which were put down to vacancies only by comparison with DFT. On average HSE06's were 17 and 31% too shallow, DD-PBE0's 36 and 13% too deep, and HISS's within 15%. HSE06's gap of amorphous InGaZnO₄ is 21% under measured ones, and DD-PBE0's and HISS's are 8 to 9% over."], "members": [{"member": "cell 1, site 101 (In4)", "note": "Its own metals are In3Sc. Its defect led to a lower form of the cell.", "r²SCAN": 2.72, "HSE06": 2.82, "DD-PBE0": 3.43, "HISS": 3.91, "HSE06, relaxed": 2.92}, {"member": "cell 1, site 82 (In4)", "r²SCAN": 3.99, "HSE06": 4.03, "DD-PBE0": 4.63, "HISS": 5.02, "HSE06, relaxed": 4.11}, {"member": "cell 2, site 112 (In3Sc)", "note": "Its defect led to a lower form of the cell.", "r²SCAN": 3.65, "HSE06": 3.68, "DD-PBE0": 4.3, "HISS": 4.7, "HSE06, relaxed": 3.72}, {"member": "cell 2, site 81 (In3)", "note": "Its defect led to a lower form of the cell.", "r²SCAN": 2.57, "HSE06": 2.4, "DD-PBE0": 3.02, "HISS": 3.19, "HSE06, relaxed": 2.46}, {"member": "cell 3, site 141 (InSc3)", "note": "Its defect led to a lower form of the cell.", "r²SCAN": 3.08, "HSE06": 3.2, "DD-PBE0": 3.8, "HISS": 4.33, "HSE06, relaxed": 3.28}, {"member": "cell 3, site 87 (In4)", "r²SCAN": 2.58, "HSE06": 2.52, "DD-PBE0": 3.14, "HISS": 3.43, "HSE06, relaxed": 2.58}, {"member": "cell 4, site 125 (In3Sc)", "r²SCAN": 2.7, "HSE06": 2.77, "DD-PBE0": 3.38, "HISS": 3.81, "HSE06, relaxed": 2.89}, {"member": "cell 4, site 95 (In3Sc)", "r²SCAN": 2.4, "HSE06": 2.3, "DD-PBE0": 2.91, "HISS": 3.14}, {"member": "cell 5, site 134 (In2Sc)", "note": "Its own metals are In5.", "r²SCAN": 1.7, "HSE06": 1.67, "DD-PBE0": 2.29, "HISS": 2.57, "HSE06, relaxed": 1.73}, {"member": "cell 5, site 82 (In2Sc2)", "r²SCAN": 1.94, "HSE06": 2.02, "DD-PBE0": 2.63, "HISS": 3.02, "HSE06, relaxed": 2.04}, {"member": "cell 6, site 109 (In3Sc)", "note": "Its own metals are In2Sc.", "r²SCAN": 2.27, "HSE06": 2.26, "DD-PBE0": 2.87, "HISS": 3.19, "HSE06, relaxed": 2.31}, {"member": "cell 6, site 117 (In3Sc)", "note": "Its own metals are InSc3.", "r²SCAN": 2.13, "HSE06": 2.23, "DD-PBE0": 2.83, "HISS": 3.27, "HSE06, relaxed": 2.28}], "agreement": {"margin": 0.05, "all methods": {"on_each_member's_sign": {"agree": 12, "disagree": 0}, "on_each_pair's_order": {"agree": 58, "disagree": 3, "too_close_to_tell": 5}}, "HSE06 against r²SCAN": {"on_each_member's_sign": {"agree": 12, "disagree": 0}, "on_each_pair's_order": {"agree": 62, "disagree": 0, "too_close_to_tell": 4}, "mean_difference": 0.0142, "mean_absolute_difference_as_percent_of_the_mean_size": 2.9, "mean_absolute_difference_in_changes_between_members_as_percent_of_their_mean_size": 13.7}, "DD-PBE0 against r²SCAN": {"on_each_member's_sign": {"agree": 12, "disagree": 0}, "on_each_pair's_order": {"agree": 62, "disagree": 0, "too_close_to_tell": 4}, "mean_difference": 0.625, "mean_absolute_difference_as_percent_of_the_mean_size": 23.6, "mean_absolute_difference_in_changes_between_members_as_percent_of_their_mean_size": 12.9}, "HISS against r²SCAN": {"on_each_member's_sign": {"agree": 12, "disagree": 0}, "on_each_pair's_order": {"agree": 58, "disagree": 3, "too_close_to_tell": 5}, "mean_difference": 0.987, "mean_absolute_difference_as_percent_of_the_mean_size": 37.3, "mean_absolute_difference_in_changes_between_members_as_percent_of_their_mean_size": 29.2}, "HSE06, relaxed against r²SCAN": {"on_each_member's_sign": {"agree": 11, "disagree": 0}, "on_each_pair's_order": {"agree": 52, "disagree": 0, "too_close_to_tell": 3}, "mean_difference": 0.09, "mean_absolute_difference_as_percent_of_the_mean_size": 4.1, "mean_absolute_difference_in_changes_between_members_as_percent_of_their_mean_size": 14.0}}}, {"quantity": "the formation energy at charge 0, in eV", "methods_and_checks": ["Plane-wave PAW DFT, in periodic amorphous cells of 52 to 72 metal atoms that a learned potential quenched and r²SCAN relaxed. r²SCAN found the structures, and the hybrids are single points there. DD-PBE0 has 1/ε∞ of exact exchange, and HISS is a double range-separated hybrid. \"HSE06, relaxed\" is no single point, but has each structure converged again in HSE06. At each charge DFT relaxed starting structures about the site, and for a full shell that stayed there a learned potential proposed more. The lowest form at the site was taken, which needn't be the lowest in the cell. Where hops were searched, it then settled, step by step, into any lower minimum that it reaches with its electrons kept, either over less than 0.2 eV or, if that minimum is no hop away, by a way no higher than its lowest hop. Values are for the settled form unless they say otherwise. A vacancy lies at that O site of the perfect film which is left over when all O are matched to those by the least movement, so it can move while trapped electrons stay on some of the same metals. An ionised one often settles at another site, and its main level then includes that move. Annealing, which wasn't done, would let an ionised one find lower sites and the glass close up further about it, and so raise its levels. Where no other start held two electrons, some moved metals or an O by 1 to 3 Å to make room for them, and how fast such a form arises is unknown. A formation energy has the Fermi level at the conduction edge, counts O from ½O₂ and H from ½H₂ at rest, and has Kumagai and Oba's correction for a charge's images. A level (q/q′) is the Fermi level at which those charges tie. Levels are counted from the same method's conduction edge in the perfect cell, with its atoms at rest, so a negative one is in the gap and a positive one in the band. A site that has no such form, as one that traps nothing, has no value. A random sample of defects was repeated, across some tens of amorphous oxides of In or Sn with various other cations. From each method's conduction edge, 136 levels lay on average 0.53 eV higher in r²SCAN than in the RPA with G₀W₀'s edge, and 0.38 higher in HSE06 (20 and 14% of G₀W₀'s gap). DD-PBE0's and HISS's differed from the RPA's by 2 and 4% of it (root mean squares), though their gaps are 19 and 23% wider. None of those was a one-electron level, or that of a hydroxyl's own search. Shallow forms may ionise in a larger cell. Nothing that this method gives for defects in this film has been checked against measurements. Against six measured amorphous oxides with Sn or Mg, HSE06's gaps were on average 31% too narrow, and HISS's and DD-PBE0's 12 and 15% off (root mean squares). What follows is of the same method in oxides of In, Ga and Zn alone. We found no measured thermodynamic level or formation energy of this defect in an amorphous film, so those and their trends with composition are unchecked. In crystalline ZnO, each method makes the vacancy deep, with no stable +1 charge, as is observed. Its filled level's depth there was 32% (1.0 eV) less than its absorption peak's energy in HSE06, which misses our bar of 0.8 eV, and 9 to 11% less in DD-PBE0 and HISS. With no bar set, 53 neutral vacancies' filled levels in amorphous InGaZnO₄ were compared with the mean optical depths of states in two sorts of transistor, which were put down to vacancies only by comparison with DFT. On average HSE06's were 17 and 31% too shallow, DD-PBE0's 36 and 13% too deep, and HISS's within 15%. HSE06's gap of amorphous InGaZnO₄ is 21% under measured ones, and DD-PBE0's and HISS's are 8 to 9% over."], "members": [{"member": "cell 1, site 101 (In4)", "note": "Its defect led to a lower form of the cell.", "r²SCAN": 2.9, "HSE06": 2.68, "DD-PBE0": 2.68, "HISS": 3.13, "HSE06, relaxed": 2.69}, {"member": "cell 1, site 82 (In4)", "r²SCAN": 4.04, "HSE06": 3.79, "DD-PBE0": 3.8, "HISS": 4.25, "HSE06, relaxed": 3.79}, {"member": "cell 2, site 112 (In3Sc)", "note": "Its defect led to a lower form of the cell.", "r²SCAN": 4.1, "HSE06": 3.87, "DD-PBE0": 3.89, "HISS": 4.39, "HSE06, relaxed": 3.87}, {"member": "cell 2, site 81 (In3)", "note": "Its defect led to a lower form of the cell.", "r²SCAN": 2.93, "HSE06": 2.74, "DD-PBE0": 2.74, "HISS": 3.28, "HSE06, relaxed": 2.7}, {"member": "cell 3, site 87 (In4)", "r²SCAN": 3.74, "HSE06": 3.46, "DD-PBE0": 3.48, "HISS": 3.92, "HSE06, relaxed": 3.45}, {"member": "cell 4, site 125 (In3Sc)", "r²SCAN": 4.47, "HSE06": 4.25, "DD-PBE0": 4.27, "HISS": 4.79, "HSE06, relaxed": 4.25}, {"member": "cell 4, site 95 (In3Sc)", "r²SCAN": 4.26, "HSE06": 3.94, "DD-PBE0": 3.97, "HISS": 4.38, "HSE06, relaxed": 3.95}, {"member": "cell 5, site 134 (In2Sc)", "r²SCAN": 4.45, "HSE06": 4.19, "DD-PBE0": 4.21, "HISS": 4.58, "HSE06, relaxed": 4.18}, {"member": "cell 6, site 109 (In3Sc)", "r²SCAN": 2.87, "HSE06": 2.64, "DD-PBE0": 2.65, "HISS": 3.12, "HSE06, relaxed": 2.64}, {"member": "cell 6, site 117 (In3Sc)", "r²SCAN": 4.53, "HSE06": 4.34, "DD-PBE0": 4.35, "HISS": 4.91, "HSE06, relaxed": 4.33}], "agreement": {"margin": 0.05, "all methods": {"on_each_member's_sign": {"agree": 10, "disagree": 0}, "on_each_pair's_order": {"agree": 41, "disagree": 0, "too_close_to_tell": 4}}, "HSE06 against r²SCAN": {"on_each_member's_sign": {"agree": 10, "disagree": 0}, "on_each_pair's_order": {"agree": 42, "disagree": 0, "too_close_to_tell": 3}, "mean_difference": -0.239, "mean_absolute_difference_as_percent_of_the_mean_size": 6.2, "mean_absolute_difference_in_changes_between_members_as_percent_of_their_mean_size": 5.9}, "DD-PBE0 against r²SCAN": {"on_each_member's_sign": {"agree": 10, "disagree": 0}, "on_each_pair's_order": {"agree": 42, "disagree": 0, "too_close_to_tell": 3}, "mean_difference": -0.225, "mean_absolute_difference_as_percent_of_the_mean_size": 5.9, "mean_absolute_difference_in_changes_between_members_as_percent_of_their_mean_size": 5.0}, "HISS against r²SCAN": {"on_each_member's_sign": {"agree": 10, "disagree": 0}, "on_each_pair's_order": {"agree": 41, "disagree": 0, "too_close_to_tell": 4}, "mean_difference": 0.246, "mean_absolute_difference_as_percent_of_the_mean_size": 6.4, "mean_absolute_difference_in_changes_between_members_as_percent_of_their_mean_size": 13.8}, "HSE06, relaxed against r²SCAN": {"on_each_member's_sign": {"agree": 10, "disagree": 0}, "on_each_pair's_order": {"agree": 42, "disagree": 0, "too_close_to_tell": 3}, "mean_difference": -0.244, "mean_absolute_difference_as_percent_of_the_mean_size": 6.4, "mean_absolute_difference_in_changes_between_members_as_percent_of_their_mean_size": 5.3}}}, {"quantity": "the barrier of the lowest hop found at charge +2 (the vacancy moves), in eV", "methods_and_checks": ["Plane-wave PAW DFT, in periodic amorphous cells of 52 to 72 metal atoms that a learned potential quenched and r²SCAN relaxed. r²SCAN found the structures, and the hybrids are single points there. DD-PBE0 has 1/ε∞ of exact exchange, and HISS is a double range-separated hybrid. \"HSE06, relaxed\" is no single point, but has each structure converged again in HSE06. At each charge DFT relaxed starting structures about the site, and for a full shell that stayed there a learned potential proposed more. The lowest form at the site was taken, which needn't be the lowest in the cell. Where hops were searched, it then settled, step by step, into any lower minimum that it reaches with its electrons kept, either over less than 0.2 eV or, if that minimum is no hop away, by a way no higher than its lowest hop. Values are for the settled form unless they say otherwise. A vacancy lies at that O site of the perfect film which is left over when all O are matched to those by the least movement, so it can move while trapped electrons stay on some of the same metals. An ionised one often settles at another site, and its main level then includes that move. Annealing, which wasn't done, would let an ionised one find lower sites and the glass close up further about it, and so raise its levels. Where no other start held two electrons, some moved metals or an O by 1 to 3 Å to make room for them, and how fast such a form arises is unknown. A hop moves an O or H by over 1.5 Å to another site, or changes what an H is bonded to. It keeps any trapped electrons at every minimum and saddle on its way, and in r²SCAN has a barrier back of at least 0.15 eV. Its barrier is r²SCAN's highest saddle over the start, with no zero-point energy or correction for images. Where it has several, those within 0.1 eV of that one were tested too, and some lower ones, as where its prefactor is large. Its rate adds the waiting time over any of them that lengthens the wait by a quarter or more in some method. An untested one may still be the slowest. A rate is along that one way, and counts no time in any minimum but the start. A hop's end may fall further. A single hop may be undone, so these aren't the activation energies of diffusion. A hop is a site's lowest of its sort in r²SCAN, even where the defect would sooner ionise. A site has no value where none of that sort was converged, and may have none where its search suggests a lower one, so those that have one needn't be typical. Nor has it one in a method in which the hop is shallow, with a filled level at its start or a counted saddle over the conduction edge or within 0.3 eV of it. A random sample of defects was repeated, across some tens of amorphous oxides of In or Sn with various other cations. Against the RPA at the same structures, 227 barriers differed by 14% of their mean in r²SCAN, 8% in HSE06, 7% in DD-PBE0 and 18% in HISS (root mean squares). On average r²SCAN's were 7% lower, and HISS's 7% higher. The following tests are of the same methods in amorphous In–Ga–Zn oxides, and not in this film. Converged again in cells eight times as large, in r²SCAN at the lower cutoff, 61 barriers moved by 0.10 eV (root mean square; 12% of their mean), and most where the defect rearranges the film widely. Nine more had saddles whose filled level lay over r²SCAN's conduction edge or within 0.3 eV of it, and at least four of those ionised. Even with their electrons kept at the defect, the nine fell by 25% on average (17% in HSE06 at those structures), and two by over 75%. Nothing that this method gives for defects in this film has been checked against measurements. Against six measured amorphous oxides with Sn or Mg, HSE06's gaps were on average 31% too narrow, and HISS's and DD-PBE0's 12 and 15% off (root mean squares). What follows is of the same method in oxides of In, Ga and Zn alone. We found no measured barrier or rate that is known to be this defect's, so these values are unchecked. Models of films' anneals and transistors' drift that were built on like calculations have missed their tests against measurements."], "members": [{"member": "cell 1, site 101 (In4)", "note": "Its own metals are In3Sc. Its defect led to a lower form of the cell.", "r²SCAN": 0.24, "HSE06": 0.21, "DD-PBE0": 0.21, "HISS": 0.21, "HSE06, relaxed": 0.21}, {"member": "cell 1, site 82 (In4)", "r²SCAN": 0.2, "HSE06": 0.25, "DD-PBE0": 0.25, "HISS": 0.33, "HSE06, relaxed": 0.24}, {"member": "cell 2, site 112 (In3Sc)", "note": "Its defect led to a lower form of the cell.", "r²SCAN": 0.45, "HSE06": 0.49, "DD-PBE0": 0.49, "HISS": 0.57, "HSE06, relaxed": 0.49}, {"member": "cell 2, site 81 (In3)", "note": "Its defect led to a lower form of the cell.", "r²SCAN": 0.86, "HSE06": 0.94, "DD-PBE0": 0.94, "HISS": 1.06, "HSE06, relaxed": 0.94}, {"member": "cell 3, site 141 (InSc3)", "note": "Its defect led to a lower form of the cell.", "r²SCAN": 0.28, "HSE06": 0.3, "DD-PBE0": 0.3, "HISS": 0.35, "HSE06, relaxed": 0.3}, {"member": "cell 3, site 87 (In4)", "r²SCAN": 0.61, "HSE06": 0.63, "DD-PBE0": 0.62, "HISS": 0.64, "HSE06, relaxed": 0.63}, {"member": "cell 4, site 125 (In3Sc)", "r²SCAN": 0.58, "HSE06": 0.61, "DD-PBE0": 0.61, "HISS": 0.64, "HSE06, relaxed": 0.6}, {"member": "cell 4, site 95 (In3Sc)", "r²SCAN": 0.26, "HSE06": 0.22, "DD-PBE0": 0.22, "HISS": 0.16}, {"member": "cell 5, site 134 (In2Sc)", "note": "Its own metals are In5.", "r²SCAN": 1.44, "HSE06": 1.59, "DD-PBE0": 1.59, "HISS": 1.73, "HSE06, relaxed": 1.6}, {"member": "cell 5, site 82 (In2Sc2)", "r²SCAN": 0.3, "HSE06": 0.32, "DD-PBE0": 0.32, "HISS": 0.33, "HSE06, relaxed": 0.33}, {"member": "cell 6, site 109 (In3Sc)", "note": "Its own metals are In2Sc.", "r²SCAN": 0.51, "HSE06": 0.46, "DD-PBE0": 0.47, "HISS": 0.42, "HSE06, relaxed": 0.46}, {"member": "cell 6, site 117 (In3Sc)", "note": "Its own metals are InSc3.", "r²SCAN": 1.09, "HSE06": 0.98, "DD-PBE0": 0.98, "HISS": 0.92, "HSE06, relaxed": 0.96}], "agreement": {"margin": 0.05, "all methods": {"on_each_member's_sign": {"agree": 12, "disagree": 0}, "on_each_pair's_order": {"agree": 54, "disagree": 3, "too_close_to_tell": 9}}, "HSE06 against r²SCAN": {"on_each_member's_sign": {"agree": 12, "disagree": 0}, "on_each_pair's_order": {"agree": 55, "disagree": 0, "too_close_to_tell": 11}, "mean_difference": 0.015, "mean_absolute_difference_as_percent_of_the_mean_size": 9.4, "mean_absolute_difference_in_changes_between_members_as_percent_of_their_mean_size": 18.0}, "DD-PBE0 against r²SCAN": {"on_each_member's_sign": {"agree": 12, "disagree": 0}, "on_each_pair's_order": {"agree": 55, "disagree": 0, "too_close_to_tell": 11}, "mean_difference": 0.015, "mean_absolute_difference_as_percent_of_the_mean_size": 9.1, "mean_absolute_difference_in_changes_between_members_as_percent_of_their_mean_size": 17.8}, "HISS against r²SCAN": {"on_each_member's_sign": {"agree": 12, "disagree": 0}, "on_each_pair's_order": {"agree": 54, "disagree": 3, "too_close_to_tell": 9}, "mean_difference": 0.045, "mean_absolute_difference_as_percent_of_the_mean_size": 19.4, "mean_absolute_difference_in_changes_between_members_as_percent_of_their_mean_size": 36.4}, "HSE06, relaxed against r²SCAN": {"on_each_member's_sign": {"agree": 11, "disagree": 0}, "on_each_pair's_order": {"agree": 49, "disagree": 0, "too_close_to_tell": 6}, "mean_difference": 0.0182, "mean_absolute_difference_as_percent_of_the_mean_size": 9.5, "mean_absolute_difference_in_changes_between_members_as_percent_of_their_mean_size": 18.4}}}, {"quantity": "the barrier of the lowest hop found at charge 0 (the vacancy moves), in eV", "methods_and_checks": ["Plane-wave PAW DFT, in periodic amorphous cells of 52 to 72 metal atoms that a learned potential quenched and r²SCAN relaxed. r²SCAN found the structures, and the hybrids are single points there. DD-PBE0 has 1/ε∞ of exact exchange, and HISS is a double range-separated hybrid. \"HSE06, relaxed\" is no single point, but has each structure converged again in HSE06. At each charge DFT relaxed starting structures about the site, and for a full shell that stayed there a learned potential proposed more. The lowest form at the site was taken, which needn't be the lowest in the cell. Where hops were searched, it then settled, step by step, into any lower minimum that it reaches with its electrons kept, either over less than 0.2 eV or, if that minimum is no hop away, by a way no higher than its lowest hop. Values are for the settled form unless they say otherwise. A vacancy lies at that O site of the perfect film which is left over when all O are matched to those by the least movement, so it can move while trapped electrons stay on some of the same metals. An ionised one often settles at another site, and its main level then includes that move. Annealing, which wasn't done, would let an ionised one find lower sites and the glass close up further about it, and so raise its levels. Where no other start held two electrons, some moved metals or an O by 1 to 3 Å to make room for them, and how fast such a form arises is unknown. A hop moves an O or H by over 1.5 Å to another site, or changes what an H is bonded to. It keeps any trapped electrons at every minimum and saddle on its way, and in r²SCAN has a barrier back of at least 0.15 eV. Its barrier is r²SCAN's highest saddle over the start, with no zero-point energy or correction for images. Where it has several, those within 0.1 eV of that one were tested too, and some lower ones, as where its prefactor is large. Its rate adds the waiting time over any of them that lengthens the wait by a quarter or more in some method. An untested one may still be the slowest. A rate is along that one way, and counts no time in any minimum but the start. A hop's end may fall further. A single hop may be undone, so these aren't the activation energies of diffusion. A hop is a site's lowest of its sort in r²SCAN, even where the defect would sooner ionise. A site has no value where none of that sort was converged, and may have none where its search suggests a lower one, so those that have one needn't be typical. Nor has it one in a method in which the hop is shallow, with a filled level at its start or a counted saddle over the conduction edge or within 0.3 eV of it. A random sample of defects was repeated, across some tens of amorphous oxides of In or Sn with various other cations. Against the RPA at the same structures, 227 barriers differed by 14% of their mean in r²SCAN, 8% in HSE06, 7% in DD-PBE0 and 18% in HISS (root mean squares). On average r²SCAN's were 7% lower, and HISS's 7% higher. The following tests are of the same methods in amorphous In–Ga–Zn oxides, and not in this film. Converged again in cells eight times as large, in r²SCAN at the lower cutoff, 61 barriers moved by 0.10 eV (root mean square; 12% of their mean), and most where the defect rearranges the film widely. Nine more had saddles whose filled level lay over r²SCAN's conduction edge or within 0.3 eV of it, and at least four of those ionised. Even with their electrons kept at the defect, the nine fell by 25% on average (17% in HSE06 at those structures), and two by over 75%. Nothing that this method gives for defects in this film has been checked against measurements. Against six measured amorphous oxides with Sn or Mg, HSE06's gaps were on average 31% too narrow, and HISS's and DD-PBE0's 12 and 15% off (root mean squares). What follows is of the same method in oxides of In, Ga and Zn alone. We found no measured barrier or rate that is known to be this defect's, so these values are unchecked. Models of films' anneals and transistors' drift that were built on like calculations have missed their tests against measurements."], "members": [{"member": "cell 1, site 101 (In4)", "note": "Its defect led to a lower form of the cell. In r²SCAN it would probably ionise first.", "DD-PBE0": 1.55}, {"member": "cell 1, site 82 (In4)", "note": "In r²SCAN it would probably ionise first.", "DD-PBE0": 1.59}, {"member": "cell 2, site 81 (In3)", "note": "Its defect led to a lower form of the cell. In r²SCAN it would probably ionise first.", "DD-PBE0": 1.97, "HISS": 2.17}, {"member": "cell 5, site 134 (In2Sc)", "note": "In r²SCAN it would probably ionise first.", "DD-PBE0": 2.03}, {"member": "cell 6, site 109 (In3Sc)", "note": "In r²SCAN it would probably ionise first.", "HSE06": 2.06, "DD-PBE0": 2.09, "HISS": 2.15}], "agreement": {"margin": 0.05, "all methods": {"on_each_member's_sign": {"agree": 2, "disagree": 0}, "on_each_pair's_order": {"agree": 0, "disagree": 0, "too_close_to_tell": 1}}, "HISS against DD-PBE0": {"on_each_member's_sign": {"agree": 2, "disagree": 0}, "on_each_pair's_order": {"agree": 0, "disagree": 0, "too_close_to_tell": 1}, "mean_difference": 0.13, "mean_absolute_difference_as_percent_of_the_mean_size": 6.4, "mean_absolute_difference_in_changes_between_members_as_percent_of_their_mean_size": 116.7}}}]}